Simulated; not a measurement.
{"formula": "Hf2ON2", "space_group": "P1", "property": "band gap under pressure", "method": {"name": "r²SCAN, from cells of slightly less and more volume with the shape and atoms relaxed, at 0 K", "program": "dft", "known_error": "In our tests of r²SCAN on nine mostly stiff crystals without moments, the gap's dE/d ln V was on average 1.0 eV from the measured one and its dE/dP 7 meV per GPa, though a soft crystal's error per GPa can be many times that."}, "notes": ["The slopes leave out spin–orbit coupling, which can change them.", "The remaining notes are on the crystal's structure and ground state.", "The gap in r²SCAN is typically 20 to 30% too narrow, by our tests."], "caution": "Some of these results are doubtful; see the notes after them.", "values": {"gap_slope_with_pressure_meV_per_GPa": -5.5, "gap_slope_with_log_volume_eV": 1.23, "least_direct_gap_slope_with_log_volume_eV": 0.72, "hydrostatic_bulk_modulus_GPa": 225}, "structure": {"cell": {"a": 8.683, "b": 8.705, "c": 8.712, "alpha": 109.57, "beta": 109.33, "gamma": 109.35}, "sites": [["Hf", "1a", 0, 0, 0], ["Hf", "1a", 0.0003, 0.4916, 0.4921], ["Hf", "1a", 0.0369, 0.7438, 0.2164], ["Hf", "1a", 0.2193, 0.9604, 0.6694], ["Hf", "1a", 0.2466, 0.1957, 0.4626], ["Hf", "1a", 0.2621, 0.709, 0.9718], ["Hf", "1a", 0.2957, 0.469, 0.247], ["Hf", "1a", 0.4788, 0.6843, 0.717], ["Hf", "1a", 0.5048, 0.4331, 0.934], ["Hf", "1a", 0.5065, 0.9269, 0.4266], ["Hf", "1a", 0.5469, 0.2432, 0.2115], ["Hf", "1a", 0.7193, 0.9617, 0.1769], ["Hf", "1a", 0.7478, 0.7153, 0.4523], ["Hf", "1a", 0.7673, 0.216, 0.962], ["Hf", "1a", 0.79, 0.4543, 0.7489], ["Hf", "1a", 0.9704, 0.184, 0.7107], ["O", "1a", 0.0179, 0.7496, 0.9455], ["O", "1a", 0.2104, 0.4401, 0.4549], ["O", "1a", 0.2755, 0.7613, 0.7341], ["O", "1a", 0.2937, 0.2071, 0.2332], ["O", "1a", 0.4782, 0.1553, 0.9281], ["O", "1a", 0.5274, 0.4521, 0.6781], ["O", "1a", 0.7383, 0.4704, 0.4967], ["O", "1a", 0.9931, 0.9317, 0.7363], ["N", "1a", 0.026, 0.4436, 0.721], ["N", "1a", 0.0301, 0.253, 0.9959], ["N", "1a", 0.2245, 0.2214, 0.703], ["N", "1a", 0.2389, 0.6622, 0.1839], ["N", "1a", 0.3023, 0.9864, 0.4774], ["N", "1a", 0.4758, 0.9847, 0.1961], ["N", "1a", 0.4913, 0.6747, 0.9689], ["N", "1a", 0.5161, 0.479, 0.1885], ["N", "1a", 0.5269, 0.72, 0.5061], ["N", "1a", 0.7078, 0.1802, 0.6895], ["N", "1a", 0.7224, 0.9386, 0.9143], ["N", "1a", 0.7707, 0.95, 0.4288], ["N", "1a", 0.7838, 0.4858, 0.0023], ["N", "1a", 0.8016, 0.2511, 0.2367], ["N", "1a", 0.9848, 0.6998, 0.4229], ["N", "1a", 0.9875, 0.9756, 0.2339]], "relaxed_in": "r²SCAN", "starting_structure": "a calculated one from the Materials Project"}, "ground_state": {"method": "r²SCAN", "program": "dft", "energy_above_hull_meV_per_atom": 1, "band_gap_eV": 2.44, "band_gap_with_spin_orbit_eV": 2.42, "magnetic_order": "none"}, "notes_on_the_results": {"notes": ["With 2% less and more volume (steps of 0.02 in ln V), and the shape and atoms relaxed, the pressure changes by +4.70 and −4.31 GPa, which is a bulk modulus of 225 GPa. Each 1% of volume changes a by 0.34%, b by 0.32% and c by 0.34%, and the angles too.", "The r²SCAN gap changes by −26 meV when squeezed and by +24 meV when stretched, so dE/d ln V is 1.23 eV and dE/dP is −5.5 meV per GPa.", "The least direct gap changes by −15 meV when squeezed and by +13 meV when stretched, so its dE/d ln V is 0.72 eV and its dE/dP is −3.2 meV per GPa.", "A slope of under 1 eV in the volume is within the method's error, so even its sign is unsure."]}, "run_times": {"this_property": ["r²SCAN relaxation in a fixed cell, 9 runs (40 atoms, 96 k-points): from 2.1 min (3 steps) to 4.7 min (5 steps) on 16 vCPUs (AMD EPYC), summing to 31 min.", "r²SCAN single point with band energies, 3 runs (40 atoms, 3×3×3 k-mesh, bands at 54 k-points): 54 to 83 s each on 16 vCPUs (AMD EPYC), summing to 3.5 min.", "Together these used 9.1 vCPU-hours."]}}